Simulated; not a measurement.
{"formula": "MnFe2F8", "space_group": "I-42m", "property": "relaxed structure and formation energy", "method": {"name": "r²SCAN+U (U = 1.7 eV on Mn and 2.5 eV on Fe)", "program": "dft", "known_error": "On oxides and halides with a U in our tests, it missed measured formation enthalpies by 0.03 eV per atom and volumes by 1% on average. Its competing phases and elements may have used any of our builds. Put on one zero, their energies agreed within 0.13 meV per atom in nine of ten, but about one magnetic run in fifty ended in another state."}, "notes": ["The hull is built from a list of measured and predicted phases of these elements, in the same method. Most of those were relaxed by a learned potential and then loosely by DFT, which in a few left the potential's cell as it was.", "The energies of the metals with a U, and of O₂, F₂ and Cl₂, each have a shift that is fitted to measured formation enthalpies.", "In our tests on fluorides of Cr and Co, the method favoured the metal's higher valence by about 0.2 eV per metal atom, which bears on the energy above the hull.", "A label such as F1 counts that element's sites, in the structure's order.", "The formation energy is relative to Mn's fitted energy, Fe's fitted energy and F₂'s fitted energy.", "Our list of phases has no other structure of this formula, so none was compared.", "Its gap is called direct or indirect in the zone of the magnetic cell, which is twice as large as the crystal's primitive cell and folds its bands.", "In our tests on five chlorides and bromides, the gap in r²SCAN with a U was up to 1.5 eV too narrow. We have tested no fluoride, whose gap may be several eV too narrow.", "r²SCAN+U can choose the wrong magnetic order, or give one to a crystal that really has none."], "values": {"formation_energy_eV_per_atom": -2.693, "energy_above_hull_meV_per_atom": 31, "band_gap_eV": 2.47, "gap_is_direct": true, "least_direct_gap_eV": 2.47, "density_g_per_cm3": 4.23, "volume_Å3_per_atom": 11.38, "magnetic_order": "antiferromagnetic", "kind_of_order_is_decided_in_this_method": true, "net_moment_μB_per_formula_unit": 0.0, "dimensions_of_bonding": 3, "is_polar": false, "nearest_neighbours_Å": {"Fe–F": 1.88, "Mn–F": 2.05}, "neighbours": {"Mn": "8 F (4 at 2.05 and 4 at 2.54 Å) [distorted MnF₈ triangular dodecahedron]", "Fe": "6 F (2 at 1.88, 2 at 1.97 and 2 at 2.01 Å) [FeF₆ octahedron, angles 85 to 100°]", "F1": "2 Fe at 1.97 and 2.01 Å (136° apart) and 1 Mn at 2.54 Å", "F2": "1 Fe at 1.88 Å and 1 Mn at 2.05 Å (Fe–F–Mn 164°)"}, "shortest_distances_of_other_pairs_Å": {"Mn–Fe": 3.64, "Fe–Fe": 3.69}, "lowest_mixture_of_other_formulas": [{"formula": "FeF3", "space_group": "R-3c", "share_of_atoms": 0.727, "formation_energy_eV_per_atom": -2.638, "structure_is_from": "the Materials Project"}, {"formula": "MnF2", "space_group": "P4_2/mnm", "share_of_atoms": 0.273, "formation_energy_eV_per_atom": -2.953, "structure_is_from": "the Materials Project"}], "energy_above_that_mixture_meV_per_atom": 31}, "structure": {"cell": {"a": 4.698, "c": 11.343}, "sites": [["Mn", "2a", 0, 0, 0], ["Fe", "4e", 0, 0, 0.3206], ["F", "8i", 0.2042, 0.2042, 0.1896], ["F", "8i", 0.2171, 0.2171, 0.427]], "relaxed_in": "r²SCAN+U (U = 1.7 eV on Mn and 2.5 eV on Fe)", "before_relaxation": {"source": "a calculated one from the Open Quantum Materials Database", "space_group": "I-4", "cell": {"a": 4.688, "c": 10.654}, "sites": [["Mn", "2a", 0, 0, 0], ["Fe", "4e", 0, 0, 0.3246], ["F", "8g", 0.1958, 0.2057, 0.1846], ["F", "8g", 0.2129, 0.7638, 0.5627]]}}, "notes_on_the_results": {"notes": ["DFT reaches this structure both by itself and after a learned potential has taken the relaxation's first steps. No distortion of lower symmetry was looked for, except any that an order of spins or orbitals brings, so the crystal may be unstable against one.", "The crystal's relaxation began in space group I-4 with 11 atoms in the primitive cell, and ended within 0.03 Å of the higher symmetry of space group I-42m.", "Through its 8 F, Mn shares edges with 2 Fe, and corners with 8 Fe. Through its 6 F, Fe shares an edge with 1 Mn, and corners with 4 Mn and 4 Fe (Fe–F–Fe 136°).", "Occupations of the d shells' natural orbitals, out of 1 for each spin, with U = 2.5 eV on Fe and 1.7 eV on Mn: Mn, majority 0.99 × 4, 0.98 and minority 0.06, 0.04 × 2, 0.03 × 2; Fe, majority 0.99 × 5 and minority 0.21, 0.19, 0.09, 0.08 × 2."]}, "run_times": {"relaxation_and_ground_state": ["The learned potential PET-OMat, first guess at the structure, which DFT may not use (11 atoms): 19 s on 4 vCPUs (AMD EPYC).", "r²SCAN+U single point, 12 runs (spin-polarised): from 8 s (11 atoms, 64 k-points, light settings) to 17 s (22 atoms, 32 k-points, light settings) on 4 vCPUs (AMD EPYC), summing to 2.4 min.", "r²SCAN+U single point, 3 runs (22 atoms, spin-polarised): from 10 s (36 k-points, light settings) to 12 s (144 k-points) on 16 vCPUs (AMD EPYC), summing to 32 s.", "r²SCAN+U relaxation, 2 runs (11 atoms, 75 k-points, spin-polarised): 14 s (2 steps) and 18 s (6 steps) on 4 vCPUs (AMD EPYC).", "r²SCAN+U relaxation, 3 runs (spin-polarised): from 8 s (11 atoms, 288 k-points, 2 steps) to 18 s (22 atoms, 32 k-points, 7 steps) on 16 vCPUs (AMD EPYC), summing to 40 s.", "r²SCAN+U single point, 2 runs (11 atoms, 75 k-points, spin-polarised): 32 to 33 s each on 4 vCPUs (AMD EPYC).", "r²SCAN+U search for the lowest filling of the orbitals (11 atoms, 3×3×3 k-mesh, spin-polarised, light settings): 21 s on 4 vCPUs (AMD EPYC).", "r²SCAN+U single point with band energies, 2 runs (22 atoms, 144 k-points, spin-polarised): 20 s (bands at 44 k-points) and 21 s (bands at 22 k-points) on 16 vCPUs (AMD EPYC).", "Together these used 49 vCPU-minutes."]}}